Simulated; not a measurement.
{"formula": "La3NiSn3", "space_group": "C2/m", "property": "orbital make-up of the electronic states", "method": {"name": "r²SCAN, with Löwdin's projections of the states", "program": "our DFT code", "known_error": "In our tests on 61 crystals, our DFT code and VASP agreed within 0.05 eV on a centre and 1 point on a share nine times in ten, but another choice of orbitals often changes a share by 10 to 60% of itself, and typically moves a centre by 0.1 eV, or by 0.3 for an early metal's d and 0.7 for a metal's p."}, "notes": ["Our DFT code projects the states on free atoms' orbitals, made orthogonal by Löwdin's method, and our own script averages over energy, so counts and shares are approximate.", "A shell's centre is the mean energy of the middle 80% of its filled states, over all its element's atoms, and its marks are the means around their 10% and 90% points. Its count includes its share of the bonds, so a formally empty shell has one too.", "Energies are from the Fermi level, and states are counted down to −12 eV, or −17 for La 5d, Sn 5s and Sn 5p. A shell may have gaps between its marks, so its centre is a mean and needn't be a level. Weight in a distant band can pull a mark far out, and the centre too.", "Densities of states are of both spins, and are converged to about 5%, except beside narrow peaks and in dips. Those at the Fermi level are averaged over about 0.1 eV, so beside a steep edge they take in its tail.", "The rest of the states lies in shells that aren't named, such as most elements' outer s, or in no orbital, as between the atoms. Most metals' empty p shells aren't projected on, so their neighbours' counts and shares take in part of that weight.", "The d shell of La is wide enough to take in part of the neighbours' states, so its weight in the filled states and at the Fermi level can be too high.", "The f shell of La is empty in the free atom, so its count is mixed in from other states, and its weight in the filled states and at the Fermi level depends much on the projection.", "These states are calculated without spin–orbit coupling, which would split Sn 5p."], "caution": "The crystal's structure or ground state is in some doubt; see the notes after the results.", "values": {"filled_shells": {"La 5d": {"electrons_per_atom": 2.2, "centre_eV": -1.85, "lower_mark_eV": -6.0, "upper_mark_eV": -0.3}, "La 4f": {"electrons_per_atom": 0.1, "centre_eV": -1.4, "lower_mark_eV": -4.1, "upper_mark_eV": -0.3}, "Ni 3d": {"electrons_per_atom": 8.9, "centre_eV": -1.55, "lower_mark_eV": -2.4, "upper_mark_eV": -0.8}, "Sn 5s": {"electrons_per_atom": 1.4, "centre_eV": -7.36, "lower_mark_eV": -8.7, "upper_mark_eV": -4.7}, "Sn 5p": {"electrons_per_atom": 2.8, "centre_eV": -2.16, "lower_mark_eV": -4.3, "upper_mark_eV": -0.7}}, "states_at_the_fermi_level_per_eV_per_atom": 0.63, "mean_states_per_eV_per_atom_in_ranges_from_the_fermi_level": {"−1.5 to 0 eV": 1.0, "−0.3 to 0 eV": 0.49, "0 to 0.3 eV": 0.81, "0 to 1.5 eV": 0.8}, "shares_at_the_fermi_level_percent": {"La 5d": 59, "Sn 5p": 19, "Ni 3d": 11, "La 4f": 4, "Sn 5s": 1, "the rest": 6}, "states_at_the_fermi_level_per_eV_per_atom_of_its_element": {"La 5d": 0.87, "La 4f": 0.062, "Ni 3d": 0.48, "Sn 5s": 0.018, "Sn 5p": 0.28}}, "structure": {"cell": {"a": 11.706, "b": 4.635, "c": 15.551, "beta": 110.53}, "sites": [["La", "4i", 0.0256, 0, 0.3875], ["La", "4i", 0.0999, 0, 0.9201], ["La", "4i", 0.2488, 0, 0.2389], ["Ni", "4i", 0.2542, 0, 0.6085], ["Sn", "4i", 0.3383, 0, 0.4622], ["Sn", "4i", 0.3808, 0, 0.9219], ["Sn", "4i", 0.4551, 0, 0.7556]], "relaxed_in": "r²SCAN", "starting_structure": "a calculated one from the Alexandria database"}, "ground_state": {"method": "r²SCAN", "program": "our DFT code", "energy_above_hull_meV_per_atom": 26, "magnetic_order": "ferromagnetic", "kind_of_order_is_decided_in_this_method": false}, "notes_on_the_results": {"notes": ["Within 1.5 eV of the Fermi level the density of states, per eV and atom and averaged over about 0.1 eV, is highest (1.91) at −1.45 eV. It stays above half of that from −2.33 to −0.98 eV, which reaches beyond those 1.5 eV. Within 1.5 eV of the Fermi level it is lowest (0.44) at −0.15 eV.", "The remaining notes are on the crystal's structure and ground state.", "The magnetic order is undecided, since the lowest states are too close to rank with confidence. DFT often gives a metal weak moments that the real one lacks, so this one's may not be real."]}, "run_times": {"this_property": ["Our DFT code, r²SCAN single point with density of states (14 atoms, 8×8×8 k-mesh, 16×16×16 k-mesh for the density of states, spin-polarised): 15 min on 16 vCPUs (AMD EPYC)."]}}